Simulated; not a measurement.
{"formula": "Rb2BaP2O7", "space_group": "R32", "property": "electric field gradients and quadrupole couplings", "method": {"name": "r²SCAN", "program": "dft", "known_error": "In our tests on 74 crystals, 83 quadrupole couplings of various elements lay typically 10% from the measured ones, and within 25% four times in five, though small ones can be far off."}, "notes": ["The gradients are for atoms at rest. Vzz is the tensor's principal value of largest size. A coupling is the size of eQVzz/h, for the isotope's tabulated quadrupole moment Q (Stone, IAEA, INDC(NDS)-0833, 2021). A site's number counts its element's sites in the structure's order.", "The remaining notes are on the crystal's structure and ground state.", "The gap in r²SCAN is typically 20 to 30% too narrow, by our tests."], "structure": {"cell": {"a": 5.898, "c": 22.553}, "sites": [["Rb", "6c", 0, 0, 0.2016], ["Ba", "3a", 0, 0, 0], ["P", "6c", 0, 0, 0.4287], ["O", "3b", 0, 0, 0.5], ["O", "18f", 0.0498, 0.4786, 0.2544]], "relaxed_in": "r²SCAN", "starting_structure": "a calculated one from the Alexandria database"}, "values": {"sites": {"Rb": {"Vzz_1e21_V_per_m2": 0.87, "asymmetry": 0.0, "Vzz_axis": "along c", "isotope": "87Rb", "quadrupole_coupling_size_MHz": 2.8, "highest_NQR_line_MHz": 1.4}, "Ba": {"Vzz_1e21_V_per_m2": -12.0, "asymmetry": 0.0, "isotope": "137Ba", "quadrupole_coupling_size_MHz": 68.4, "highest_NQR_line_MHz": 34.2}, "P": {"Vzz_1e21_V_per_m2": 7.87, "asymmetry": 0.0}, "O1": {"Vzz_1e21_V_per_m2": 14.8, "asymmetry": 0.0, "isotope": "17O", "quadrupole_coupling_size_MHz": 9.15, "highest_NQR_line_MHz": 2.75}, "O2": {"Vzz_1e21_V_per_m2": 7.93, "asymmetry": 0.09, "isotope": "17O", "quadrupole_coupling_size_MHz": 4.91, "highest_NQR_line_MHz": 1.47}}}, "ground_state": {"method": "r²SCAN", "program": "dft", "energy_above_hull_meV_per_atom": 54, "magnetic_order": "none"}, "run_times": {"this_property": ["r²SCAN single point with electric field gradients (12 atoms, 196 k-points): 25 s on 4 vCPUs (Intel Xeon)."]}}